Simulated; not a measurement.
{"formula": "CaNi2In5", "space_group": "Immm", "property": "optical response and colour of a metal", "method": {"name": "r²SCAN", "program": "dft", "known_error": "In our tests on 21 metals, its reflectance near 633 nm missed the measured one by 4 percentage points in the median, but by 19 to 28 in copper, TiN and AuAl₂, and in an earlier test by 38 in VN."}, "notes": ["The spectrum is that of independent particles, without local fields or spin–orbit coupling. The free electrons' damping isn't calculated, but taken as 0.1 eV. The transitions between bands are smeared by 0.1 eV, and their lifetimes, which would smooth peaks and dips, are left out.", "A reflectance is a flat surface's at normal incidence, and the colour is that of its mirror reflection in daylight. They and ε are means over polarisations. The film is free-standing and has that mean ε, and the sunlight is AM1.5G. The sphere is far smaller than the wavelength, and a value for a range is a mean over photon energy. The dip is the lowest clear local minimum from 390 to 750 nm, and its place is only rough.", "The lowest plasmon is taken as the first energy at which ε₁ rises through zero with an ε₂ under 2, or under 5 if that zero is sharp. The strongest peak of energy loss can lie far higher. Over 8 eV ε₁ often grazes zero, so the plasmon can be many eV wide, and another zero could have counted. Its energy hasn't been tested against measurement."], "values": {"unscreened_plasma_energy_of_free_electrons_eV": 4.56, "least_unscreened_plasma_energy_over_polarisations_eV": 4.14, "polarisation_of_plasmon_and_onset": "along a", "lowest_plasmon_eV": 11.83, "interband_onset_eV": null, "reflectance_percent": {"450 nm": 59, "550 nm": 54, "633 nm": 58, "650 nm": 59}, "permittivity_at_633_nm": {"ε1": -5.3, "ε2": 19}, "dip_in_reflectance": {"wavelength_nm": 510, "reflectance_percent": 53}, "interband_ε2": {"0.5 eV": 36, "0.75 eV": 43, "1 eV": 48, "1.25 eV": 36, "1.5 eV": 29, "2 eV": 18, "3 eV": 16, "5 eV": 6.4}, "plasmonic_quality_−ε1/ε2_at_633_nm": 0.28, "colour_CIELAB": {"L*": 79, "a*": 4, "b*": -3, "C*": 5}, "sunlight_absorbed_by_an_opaque_piece_percent": 38, "daylight_through_a_10_nm_film_percent": 24, "width_of_hyperbolic_range_eV": 0.0, "absorption_of_a_small_sphere_in_water_um2_per_um3": {"400 to 700 nm": 14, "700 to 1350 nm": 4.4}, "mean_interband_ε2_from_800_to_2500_nm": 39}, "structure": {"cell": {"a": 4.263, "b": 7.586, "c": 10.629}, "sites": [["Ca", "2a", 0, 0, 0], ["Ni", "4j", 0.5, 0, 0.2655], ["In", "2d", 0.5, 0, 0.5], ["In", "8l", 0, 0.2009, 0.3451]], "relaxed_in": "r²SCAN", "starting_structure": "a calculated one from the Alexandria database"}, "ground_state": {"method": "r²SCAN", "program": "dft", "energy_above_hull_meV_per_atom": 80, "magnetic_order": "none"}, "notes_on_the_results": {"notes": ["The free electrons' plasma energy is 4.56 eV (5.0 along a, 4.1 along b and 4.5 along c). The plasmon is given for light polarised along a, where the crystal conducts best. That polarisation's ε₁ first rises through zero at 0.79 eV, but with an ε₂ of 43 that is too damped to count as a plasmon. The lowest zero that is sharp, or has little loss, is the plasmon at 11.83 eV.", "Up to 8 eV, the mean ε₂ of the transitions between bands has a local peak of 50 at 0.9 eV. For light polarised along a, the ε₂ of the transitions between bands is already over 1 at 0.3 eV, the lowest energy that is looked at, so no onset is given. A clear window, in which it stays under 1 just above the plasmon, is looked for only where the plasmon lies under 5 eV.", "At 633 nm, by axis, ε is −1.4 + 17i along a, −5.0 + 17i along b and −9.4 + 22i along c. Depending on the polarisation, it reflects 53% along a, 58% along b and 64% along c, a contrast of 12 points by the unrounded values.", "The absorption of a small sphere of it in water has no strong, clear peak between 0.5 and 5 eV, but rises to 80 μm² per μm³ by 5 eV. The sphere's plasmon needs ε₁ near −3.5 and a small ε₂.", "From 0.83 eV to 1.22 eV, ε₁ is negative for one polarisation and positive for another, and that is the widest of several such stretches. But to count as hyperbolic it has to be larger in size than ε₂ in both, and no such range is 0.05 eV wide. Within that stretch it comes nearest at 0.96 eV, where ε is −7.5 + 54i along a, −13 + 59i along b and 7.9 + 42i along c."]}, "run_times": {"this_property": ["r²SCAN single point with independent-particle optics (8 atoms, 320 k-points, 80-point k-mesh for the optics, 122 bands, k·p interpolation between the k-points): 55 s on 4 vCPUs (AMD EPYC)."]}}